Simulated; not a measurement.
{"reaction": "Hf(iPr)(NMe2)3 → HfH(NMe2)3 + propene", "what": "β-Hydride elimination from iPr in tris(dimethylamido)(isopropyl)hafnium, in the gas", "ligands": {"iPr": "isopropyl", "NMe2": "dimethylamido"}, "about": "Each species is calculated as one uncharged molecule in vacuum, in its lowest form found, whatever its form in a real solid, liquid or vapour. Molecules are chosen to fill series, and some have never been made.", "series": ["β-Hydride elimination from iPr in M(iPr)(NMe2)3, in the gas", "β-Hydride elimination from X in Hf(NMe2)3X, in the gas", "β-Hydride elimination from iPr in Hf(iPr)Z3, in the gas"], "method": {"program": "The DFT code, in Gaussian basis sets, with all electrons and scalar relativity (X2C).", "structures": "Shapes, conformers and spins were searched with the learned potential OrbMol-v2. The lowest few of each spin were then relaxed in PBE0-D3(BJ), which also gave the harmonic vibrations. That used x2c-TZVPPall on C and H, and the energies' basis on other atoms.", "energies": "Single points on those structures, each with a search for lower electronic states, in x2c-TZVPPall (quadruple zeta from K on) with added diffuse functions, and with no counterpoise correction. Open shells are unrestricted, and so is a singlet where that lowers it. Each species has the spin that is lowest in ωB97M-V, which is the main method. ωB97M(2) is a double hybrid.", "CCSD(T)": "On restricted Hartree–Fock orbitals, in x2c-TZVPPall, plus MP2's change on going to x2c-QZVPPall with added diffuse functions. Hf to Hg instead have cc-pwCVTZ-PP and cc-pwCVQZ-PP, with core potentials. The valence is correlated, with any shells just under it, and the rest is frozen. It isn't extrapolated to a complete basis.", "thermal_terms": "An ideal gas at 1 bar, of rigid rotors with PBE0-D3(BJ)'s unscaled harmonic vibrations. The entropy of modes under about 100 cm⁻¹ is damped by Grimme's formula. Only one conformer counts, so entropies and free energies of floppy molecules are rough. All the methods share these terms, and the spin–orbit shift.", "charges_and_bond_orders": "Intrinsic charges and spin populations come from the DFT code's own form of intrinsic atomic orbitals, and bond orders are Wiberg–Mayer indices in similar orbitals.", "spin_orbit_coupling": "Its shift is that of self-consistent two-component PBE0, in a triple-zeta basis with spin–orbit core potentials on heavy atoms. A light degenerate radical has its first-order lowering instead, and a free F, Cl or Br atom has its hydride's shift plus that lowering (an atom's from the DFT code's built-in PBE atom)."}, "check_against_measurements": "This kind of step is unchecked, as the check had no such case. On 16 measured enthalpies of reductive elimination (of H2, CH4, SiH4 or a halogen, mostly from groups 13 and 14), ωB97M-V is off by a mean of 11 kJ/mol (3.7%), and passes the marks that were set beforehand.", "check_of_the_search": "Of 139 random reactions that were searched again, with 2.5 times the effort and other random starts, 0 of 263 species and 2 of 32 saddles came out over 4 kJ/mol lower. The largest fall in a barrier was 41 kJ/mol (13%). The reaction enthalpies moved by a mean of 0.1 kJ/mol (0.04%). That leaves out 1 whose repeat hadn't ended.", "products_less_reactants": {"enthalpy_at_298_K_kJ_per_mol": {"ωB97M-V": 96.4, "PBE0-D3(BJ)": 108.7, "r²SCAN-D4": 100.3, "ωB97M(2)": 100.0, "CCSD(T)": 96.4}, "agreement": "The 5 values agree on its sign. They span 12 kJ/mol, or 13% of ωB97M-V's.", "its_parts_kJ_per_mol": {"ωB97M-V electronic energy": 112.1, "spin–orbit shift": 0.1, "PBE0-D3(BJ) zero-point energy": -16.0, "heating to 298 K": 0.1}, "PBE0-D3(BJ)_entropy_at_298_K_J_per_mol_K": 166, "ωB97M-V_Gibbs_energy_at_1_bar_kJ_per_mol": {"298 K": 47, "500 K": 12, "700 K": -24}, "D3(BJ)_dispersion's_part_of_PBE0's_value_kJ_per_mol": 20.6}, "barrier": {"path": "One step, in the reactant's spin, in which a hydrogen moves from the ligand's β carbon to the centre, through a four-membered ring. No other mechanism was searched, and one may be faster.", "search": "It's the lowest found in 40 tries with the learned potential OrbMol-v2, refined in PBE0-D3(BJ). It was followed downhill to both sides in PBE0-D3(BJ) too.", "check_against_measurements": "This reaction counts as unchecked, as the check had too few cases like it. A check on 9 measured activation energies (of β-hydride elimination from alkyls of B, Al and Ga, and of the decay of SiH4, Si2H6 and GeH4) missed its marks, as only 5 gave a saddle in PBE0. With ωB97M-V added for such saddles, 9 of the same cases give one, and ωB97M-V is off by a mean of 10 kJ/mol (6.3%), and most on Si2H6, whose saddle lies under its products. Its changes between like molecules are 83% off, and too few are clear for a verdict.", "from_the_separate_reactants_to_the_saddle_without_tunnelling": {"enthalpy_at_298_K_kJ_per_mol": {"ωB97M-V": 135.6, "PBE0-D3(BJ)": 136.2, "r²SCAN-D4": 127.0, "ωB97M(2)": 136.8, "CCSD(T)": 137.6}, "agreement": "The 5 values agree on its sign. They span 11 kJ/mol, or 8% of ωB97M-V's.", "its_parts_kJ_per_mol": {"ωB97M-V electronic energy": 149.0, "spin–orbit shift": 0.3, "PBE0-D3(BJ) zero-point energy": -11.8, "heating to 298 K": -1.9}, "PBE0-D3(BJ)_entropy_at_298_K_J_per_mol_K": -15, "ωB97M-V_Gibbs_energy_at_1_bar_kJ_per_mol": {"298 K": 140, "500 K": 142, "700 K": 145}, "D3(BJ)_dispersion's_part_of_PBE0's_value_kJ_per_mol": -2.6}, "saddle_in_PBE0-D3(BJ)": {"imaginary_wavenumber_cm⁻¹": 228, "breaking": [{"bond": "C–H", "length_Å": 1.847, "order": 0.23}, {"bond": "Hf–C", "length_Å": 2.546, "order": 0.31}], "forming": [{"bond": "Hf–H", "length_Å": 1.899, "order": 0.55}], "moving_hydrogen's_intrinsic_charge_e": -0.24, "centre's_intrinsic_charge_e": 1.26, "atoms_Å": "Hf 0.000 0.000 0.000; C -0.183 -3.403 -0.281; C 0.903 -2.371 -0.215; C 1.446 -1.776 -1.319; H 0.242 -4.411 -0.238; H -0.744 -3.327 -1.215; H -0.894 -3.310 0.541; H 1.444 -2.277 0.723; H 0.709 -0.140 -1.756; H 2.403 -1.273 -1.266; H 1.130 -2.052 -2.317; C 1.245 -0.361 2.734; N 1.202 0.488 1.570; C 2.015 1.666 1.732; H 0.914 0.169 3.639; H 2.257 -0.743 2.935; H 0.588 -1.231 2.618; H 3.077 1.414 1.868; H 1.930 2.308 0.855; H 1.709 2.251 2.612; C -2.494 -0.845 1.827; N -1.836 -0.682 0.565; C -2.679 -0.989 -0.560; H -1.833 -0.561 2.649; H -2.810 -1.886 2.000; H -3.399 -0.222 1.901; H -2.157 -0.784 -1.507; H -3.594 -0.379 -0.569; H -2.983 -2.046 -0.587; C -0.120 2.565 -1.979; N -0.384 1.858 -0.757; C -1.172 2.670 0.145; H -1.051 2.850 -2.495; H 0.435 3.498 -1.796; H 0.467 1.947 -2.655; H -2.147 2.942 -0.287; H -1.372 2.146 1.086; H -0.655 3.607 0.404"}}, "rates": {"method": "Transition-state theory for this one path, with no tunnelling or recrossing. It's capped where the step or its reverse would outrun the collisions of hard spheres 5 Å across. It's the forward rate alone, in the high-pressure limit, so a small molecule at a reactor's pressure can be far slower, and a surface far faster. The rates aren't checked against measurements, and an error of 10 kJ/mol changes one 8-fold at 300 °C. The methods share their entropies, whose error can be tenfold too, and isn't in the spread.", "200 °C": {"log10_of_the_rate_per_s": {"ωB97M-V": -2.7, "PBE0-D3(BJ)": -2.8, "r²SCAN-D4": -1.8, "ωB97M(2)": -2.8, "CCSD(T)": -2.9}, "spread_across_methods_in_powers_of_ten": 1.2, "in_ωB97M-V": {"set_by": "the saddle", "ΔH_kJ_per_mol": 135, "log10_of_the_prefactor_of_exp(−ΔH/RT)_per_s": 12.2}}, "300 °C": {"log10_of_the_rate_per_s": {"ωB97M-V": 0.0, "PBE0-D3(BJ)": 0.0, "r²SCAN-D4": 0.8, "ωB97M(2)": -0.1, "CCSD(T)": -0.2}, "spread_across_methods_in_powers_of_ten": 1.0, "in_ωB97M-V": {"set_by": "the saddle", "ΔH_kJ_per_mol": 135, "log10_of_the_prefactor_of_exp(−ΔH/RT)_per_s": 12.3}}, "400 °C": {"log10_of_the_rate_per_s": {"ωB97M-V": 1.9, "PBE0-D3(BJ)": 1.9, "r²SCAN-D4": 2.6, "ωB97M(2)": 1.8, "CCSD(T)": 1.8}, "spread_across_methods_in_powers_of_ten": 0.8, "in_ωB97M-V": {"set_by": "the saddle", "ΔH_kJ_per_mol": 135, "log10_of_the_prefactor_of_exp(−ΔH/RT)_per_s": 12.4}}}, "species": [{"species": "Hf(iPr)(NMe2)3", "name": "tris(dimethylamido)(isopropyl)hafnium", "formula": "C9H25HfN3", "spin": "singlet", "starts_relaxed": {"by the learned potential": 32, "by DFT, until clearly higher": 1}, "in_PBE0-D3(BJ)": {"bonds_to_the_centre": [{"ligand": "iPr", "count": 1, "distances_Å": {"Hf–C": 2.251}, "bond_order": 0.74, "relaxed_force_constant_N_per_m": 170, "ligand's_intrinsic_charge_e": -0.43}, {"ligand": "NMe2", "count": 3, "distances_Å": {"Hf–N": 2.024}, "bond_order": 1.0, "relaxed_force_constant_N_per_m": 309, "ligand's_intrinsic_charge_e": -0.31}], "angles_degrees": {"C–Hf–N": [104, 106, 107], "N–Hf–N": [112, 113]}, "centre's_charge_e": {"intrinsic": 1.35, "Bader": 2.37}, "dipole_moment_D": 1.5, "highest_filled_level_eV": -5.83, "orbital_gap_eV": 5.51, "zero_point_energy_kJ_per_mol": 881.4, "entropy_at_298_K_J_per_mol_K": 629, "strongest_harmonic_infrared_bands_[cm⁻¹,km/mol]": [[985, 343], [1295, 161], [2965, 237], [2971, 478], [3006, 267]], "atoms_Å": "Hf 0.000 0.000 0.000; C 0.132 -2.493 -1.999; C 1.008 -1.749 -0.996; C 2.339 -1.360 -1.634; H 0.657 -3.346 -2.451; H -0.171 -1.841 -2.826; H -0.781 -2.884 -1.543; H 1.227 -2.442 -0.166; H 3.011 -0.861 -0.928; H 2.878 -2.233 -2.027; H 2.193 -0.681 -2.480; C 1.545 -0.490 2.465; N 1.269 0.532 1.484; C 2.015 1.739 1.719; H 1.277 -0.168 3.482; H 2.606 -0.775 2.475; H 0.973 -1.403 2.255; H 3.100 1.561 1.693; H 1.781 2.491 0.962; H 1.782 2.176 2.700; C -2.217 -0.893 2.061; N -1.766 -0.693 0.709; C -2.760 -1.074 -0.264; H -1.450 -0.588 2.775; H -2.462 -1.947 2.257; H -3.121 -0.306 2.278; H -2.391 -0.927 -1.286; H -3.682 -0.483 -0.163; H -3.036 -2.134 -0.177; C 0.984 2.032 -1.927; N -0.226 1.442 -1.405; C -1.407 1.997 -2.011; H 1.087 1.872 -3.009; H 1.022 3.116 -1.748; H 1.873 1.595 -1.456; H -1.426 1.831 -3.098; H -2.308 1.548 -1.589; H -1.474 3.083 -1.849"}}, {"species": "HfH(NMe2)3", "name": "tris(dimethylamido)hydridohafnium", "formula": "C6H19HfN3", "spin": "singlet", "starts_relaxed": {"by the learned potential": 32, "by DFT, until clearly higher": 1}, "in_PBE0-D3(BJ)": {"bonds_to_the_centre": [{"ligand": "H", "count": 1, "distances_Å": {"Hf–H": 1.872}, "bond_order": 0.78, "relaxed_force_constant_N_per_m": 151, "ligand's_intrinsic_charge_e": -0.39}, {"ligand": "NMe2", "count": 3, "distances_Å": {"Hf–N": 2.015}, "bond_order": 1.02, "relaxed_force_constant_N_per_m": 317, "ligand's_intrinsic_charge_e": -0.29}], "angles_degrees": {"H–Hf–N": [107, 108], "N–Hf–N": [111, 112]}, "centre's_charge_e": {"intrinsic": 1.27, "Bader": 2.35}, "dipole_moment_D": 2.06, "highest_filled_level_eV": -6.21, "orbital_gap_eV": 5.93, "zero_point_energy_kJ_per_mol": 656.1, "entropy_at_298_K_J_per_mol_K": 531, "strongest_harmonic_infrared_bands_[cm⁻¹,km/mol]": [[561, 232], [981, 352], [1633, 328], [2972, 527], [3013, 228]], "atoms_Å": "Hf 0.000 0.000 0.000; H -0.229 1.854 0.106; C -0.241 -0.043 -2.903; N 0.678 -0.415 -1.851; C 1.890 -1.005 -2.351; H 0.199 0.689 -3.593; H -0.562 -0.912 -3.495; H -1.146 0.421 -2.488; H 2.434 -0.319 -3.015; H 2.555 -1.274 -1.528; H 1.687 -1.920 -2.926; C 2.643 0.070 1.224; N 1.340 -0.526 1.411; C 1.273 -1.369 2.574; H 3.426 -0.688 1.081; H 2.934 0.696 2.078; H 2.654 0.721 0.340; H 0.275 -1.800 2.680; H 1.499 -0.811 3.494; H 1.990 -2.200 2.515; C -2.663 -1.676 -0.461; N -1.797 -0.849 0.334; C -2.336 -0.572 1.646; H -3.644 -1.207 -0.619; H -2.843 -2.650 0.015; H -2.220 -1.865 -1.441; H -1.659 0.076 2.220; H -3.300 -0.049 1.592; H -2.484 -1.489 2.233"}}, {"species": "propene", "name": "propene", "formula": "C3H6", "smiles": "C=CC", "spin": "singlet"}], "run_times": ["search over shapes, conformers and spins, with the learned potential OrbMol-v2, 3 runs (9 to 38 atoms): 18 to 466 s each on 4 vCPUs (AMD EPYC).", "PBE0-D3(BJ) relaxations and vibrations, in the DFT code, 2 runs (29 to 38 atoms): 204 to 641 s each on 16 vCPUs (AMD EPYC).", "single points in four functionals, with PBE0's charges and bond orders, in the DFT code, 3 runs (29 to 38 atoms): 120 to 345 s each on 16 vCPUs (AMD EPYC).", "PBE0-D3(BJ) relaxations and vibrations, in the DFT code (9 atoms): 12 s on 4 vCPUs (AMD EPYC).", "single points in four functionals, with PBE0's charges and bond orders, in the DFT code (9 atoms): 27 s on 4 vCPUs (AMD EPYC).", "PBE0 single points without and with spin–orbit coupling, in the DFT code, 2 runs (38 atoms): 42 s each on 16 vCPUs (AMD EPYC).", "CCSD(T) in a triple-zeta basis, and MP2 in a quadruple-zeta one, in the DFT code, 3 runs (29 to 38 atoms): 48 to 98 s each on one H200.", "PBE0 single points without and with spin–orbit coupling, in the DFT code (29 atoms): 20 s on 8 vCPUs (AMD EPYC).", "PBE0 single points without and with spin–orbit coupling, in the DFT code (9 atoms): 4 s on 4 vCPUs (AMD EPYC).", "CCSD(T) in a triple-zeta basis, and MP2 in a quadruple-zeta one, in the DFT code (9 atoms): 7 s on 8 vCPUs (AMD EPYC).", "search for the saddle point, with the learned potential OrbMol-v2 (38 atoms): 2,044 s on 4 vCPUs (AMD EPYC).", "PBE0-D3(BJ) saddle search and vibrations, in the DFT code (38 atoms): 2,062 s on 16 vCPUs (AMD EPYC)."]}